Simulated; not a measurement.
{"formula": "LiCuF3", "space_group": "Cc", "property": "orbital make-up of the electronic states", "method": {"name": "r²SCAN+U (U = 3 eV on Cu), with Löwdin's projections of the states", "program": "our DFT code", "known_error": "In our tests on eleven compounds of Cr to Ni, VASP's U, which acts on other orbitals than our DFT code's, gave the d states 1 to 9 points more of the valence edge, in one made the lowest empty state another band's, and moved the d states' centre up by up to 0.4 eV and the anion's p down by up to 0.6 in the five where those were compared, while another choice of orbitals often changes a share by 10 to 60% of itself."}, "notes": ["Our DFT code projects the states on free atoms' orbitals, made orthogonal by Löwdin's method, and our own script averages over energy, so counts and shares are approximate.", "A shell's centre is the mean energy of the middle 80% of its filled states, over all its element's atoms, and its marks are the means around their 10% and 90% points. Its count includes its share of the bonds, so a formally empty shell has one too.", "What a shell has below the lowest energy that is counted, as in the 2s bands of N, O and F, is left out, so its count can be short.", "Energies are from the valence-band top, and states are counted down to −12 eV. A shell may have gaps between its marks, so its centre is a mean and needn't be a level. Weight in a distant band can pull a mark far out, and the centre too.", "The U lowers the filled states of the shell that it acts on and raises the empty ones, so these figures depend on its size.", "The shares of the highest filled and the lowest empty state are means over any states that are degenerate with them. Those within 0.3 eV can differ, since a flatter band nearby can outweigh that state.", "The rest of the states lies in shells that aren't named, such as most elements' outer s, or in no orbital, as between the atoms. Most metals' empty p shells aren't projected on, so their neighbours' counts and shares take in part of that weight.", "The remaining notes are on the crystal's structure and ground state.", "In our tests on five chlorides and bromides, the gap in r²SCAN with a U was up to 1.5 eV too narrow. We have tested no fluoride, whose gap may be several eV too narrow.", "r²SCAN+U can choose the wrong magnetic order, or give one to a crystal that really has none.", "With a U, an order of the d orbitals can distort a crystal far more than it really does."], "caution": "The crystal's structure or ground state is in some doubt; see the notes after the results.", "structure": {"cell": {"a": 8.855, "b": 5.028, "c": 5.718, "beta": 125.73}, "sites": [["Li", "4a", 0, 0.239, 0], ["Cu", "4a", 0.1977, 0.2533, 0.6106], ["F", "4a", 0.1061, 0.0371, 0.8473], ["F", "4a", 0.2599, 0.4211, 0.3102], ["F", "4a", 0.4462, 0.0929, 0.8394]], "relaxed_in": "r²SCAN+U (U = 3 eV on Cu)", "starting_structure": "a calculated one from the Alexandria database"}, "values": {"filled_shells": {"Cu 3d": {"electrons_per_atom": 9.1, "centre_eV": -2.77, "lower_mark_eV": -5.2, "upper_mark_eV": -0.8}, "F 2p": {"electrons_per_atom": 5.8, "centre_eV": -2.99, "lower_mark_eV": -5.0, "upper_mark_eV": -1.2}}, "shares_within_0.3_eV_of_the_valence_band_top_percent": {"Cu 3d": 59, "F 2p": 38, "the rest": 2}, "shares_within_0.3_eV_of_the_conduction_band_bottom_percent": {"Cu 3d": 78, "F 2p": 18, "the rest": 3}, "shares_of_the_highest_filled_state_percent": {"Cu 3d": 58, "F 2p": 39, "the rest": 3}, "shares_of_the_lowest_empty_state_percent": {"Cu 3d": 80, "F 2p": 17, "the rest": 3}}, "ground_state": {"method": "r²SCAN+U", "program": "our DFT code", "energy_above_hull_meV_per_atom": 14, "magnetic_order": "antiferromagnetic"}, "notes_on_the_results": {"notes": ["The remaining notes are on the crystal's structure and ground state.", "The crystal's relaxation began in space group R3c with 10 atoms in the primitive cell, and didn't keep that symmetry.", "The electrons with a U may settle in several states, and this is the lowest that a search found in this cell."]}, "run_times": {"this_property": ["Our DFT code, r²SCAN+U single point with density of states (20 atoms, 100 k-points, 880-point k-mesh for the density of states, spin-polarised): 3.8 min on 16 vCPUs (Intel Xeon)."]}}